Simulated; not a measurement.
{"formula": "Ag2Al2SeS3", "space_group": "C2", "property": "vacancy", "of": {"defect": "Ag vacancy", "charge": 0}, "method": {"name": "r²SCAN supercell, relaxed in a fixed cell", "program": "our DFT code", "known_error": "In 25 pure metals the vacancy's energy was 0.3 eV from the measured one on average and up to 1.1 eV off, and five vacancies other than O's in compounds with a gap were 0.2 to 1.1 eV too low; no alloy or metallic compound was checked, and of magnetic compounds only two oxides, whose O vacancies were 0.3 and 0.9 eV too high."}, "notes": ["It is in a supercell of 64 atoms that repeats every 11.7 Å.", "In the compound the chemical potential of Ag is at most its element's, and wherever it is lower, the vacancy costs less by as much.", "This functional tends to spread holes that may really be localised, with a distortion and a deep level, and no starting structure was made to localise a single one.", "Only the neutral defect was calculated, though in a crystal with a gap a charged one may cost less.", "The remaining notes are on the crystal's structure and ground state.", "r²SCAN puts Cu's and Ag's filled d levels too high, so such a compound's gap is typically 0.6 to 1.1 eV too narrow, and can close."], "caution": "Some of these results are doubtful; see the notes after them.", "structure": {"cell": {"a": 11.923, "b": 5.751, "c": 5.847, "beta": 118.53}, "sites": [["Ag", "4c", 0.1339, 0, 0.871], ["Al", "4c", 0.127, 0.5177, 0.3822], ["Se", "2a", 0, 0.2957, 0], ["S", "2b", 0, 0.7198, 0.5], ["S", "4c", 0.2508, 0.267, 0.7026]], "relaxed_in": "r²SCAN", "starting_structure": "a calculated one from the Open Quantum Materials Database"}, "values": {"formation_energy_with_its_atom_put_in_its_element_eV": 1.22, "the_same_with_no_atom_moved_eV": 1.42, "element_as": "fcc Ag (space group Fm-3m)", "change_of_net_moment_muB": null}, "ground_state": {"method": "r²SCAN", "program": "our DFT code", "energy_above_hull_meV_per_atom": 3, "magnetic_order": "none"}, "repeats": [{"of": "a vacancy", "report": ["Where the record gives no value, any figure that this repeat has for it isn't a value either.", "Vacancy of Ag, by VASP in r²SCAN, with the atoms where our DFT code left them: 1.22 eV, against fcc Ag (space group Fm-3m). VASP was run without spin, since the first relaxation ended with no moment, so it doesn't check the moment.", "It ran on the relaxation's k-points, where it gave 1.23 eV, and takes the first calculation's correction for finer ones and for band filling. Its own bands weren't checked for crowding by electrons or holes.", "The repeat keeps the first calculation's atoms and supercell, so it doesn't show whether a lower form was missed, or test the supercell's size."]}], "notes_on_the_results": {"notes": ["Relaxing moves the nearest atoms: 3 S by 0.11 Å inwards on average; 1 Se by 0.19 Å inwards.", "It has no moment in this cell, where both spins share an odd number of electrons equally, though a lone vacancy would have at least one unpaired. The crystal's gap in r²SCAN is 2.31 eV, and the vacancy leaves 1.0 holes in the valence band or near it. Electrons or holes crowd the band of so small a cell, and an estimate of that, 0.03 eV, has been taken off the energy.", "A learned potential (PET-OMat) gave DFT its first guess, and found no other low minimum by pushing the atoms around this vacancy."]}, "run_times": {"this_property": ["The learned potential PET-OMat, relaxations of a supercell with a vacancy (63 atoms, 1 defect position): 73 s on 16 vCPUs (AMD EPYC).", "Our DFT code, r²SCAN relaxation in a fixed cell, 2 runs (5 k-points): 26 s (63 atoms, 4 steps) and 28 s (64 atoms, 5 steps) on 16 vCPUs (AMD EPYC).", "Our DFT code, r²SCAN single point, 4 runs (63 atoms): from 16 s (5 k-points) to 52 s (20 k-points) on 16 vCPUs (AMD EPYC), summing to 2.2 min.", "Our DFT code, r²SCAN single point, 2 runs (8 atoms): 10 s (40 k-points) and 26 s (160 k-points) on 4 vCPUs.", "Together these used 72 vCPU-minutes.", "Its runs, timed or not, include those on the perfect crystal, but not any shared ones behind its element's energy."]}}